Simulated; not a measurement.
{"formula": "RhPd3Pt3", "space_group": "R-3", "property": "Bader charges", "method": {"name": "r²SCAN, with Bader's analysis of the density", "program": "our DFT code", "known_error": "In our tests on over 100 crystals, our DFT code's and VASP's mean charges of an element differed by 0.01 e in the median, and by about 0.3 e at most, in perchlorates, where our DFT code's match a calculation with all the electrons."}, "notes": ["A Bader charge is not an oxidation state: in a salt it's usually smaller, and in an alloy it also counts how the atoms share the space.", "Our own script averages the atoms' charges, and gives any maximum of the density on a bond between two like atoms of a non-metal or metalloid to those atoms.", "Electrons between the atoms, as in an electride, count as an atom's unless the density has a maximum there.", "The values leave out spin–orbit coupling.", "The remaining notes are on the crystal's structure and ground state.", "The magnetic orders were compared without spin–orbit coupling, which is strong on Rh, and can change which is lowest.", "r²SCAN can give a metal moments that are too large, or that the real one lacks, and can choose the wrong order."], "values": {"mean_charges_e": {"Rh": 0.24, "Pd": 0.06, "Pt": -0.14}, "mean_basin_volumes_Å3": {"Rh": 14.0, "Pd": 14.3, "Pt": 16.0}}, "structure": {"cell": {"a": 7.324, "c": 13.544}, "sites": [["Rh", "6c", 0, 0, 0.2474], ["Pd", "18f", 0.0477, 0.2375, 0.4157], ["Pt", "18f", 0.0513, 0.2408, 0.9162]], "relaxed_in": "r²SCAN", "starting_structure": "a calculated one from the Alexandria database"}, "ground_state": {"method": "r²SCAN", "program": "our DFT code", "energy_above_hull_meV_per_atom": 24, "magnetic_order": "ferromagnetic"}, "run_times": {"this_property": ["Our DFT code, r²SCAN single point with Bader charges (14 atoms, 8×8×8 k-mesh, spin-polarised): 56 s on 16 vCPUs (Intel Xeon)."]}}